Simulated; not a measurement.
{"formula": "SrMg3Au2", "space_group": "P6/mmm", "property": "optical response and colour of a metal", "method": {"name": "r²SCAN", "program": "dft", "known_error": "In our tests on 21 metals, its reflectance near 633 nm missed the measured one by 4 percentage points in the median, but by 19 to 28 in copper, TiN and AuAl₂, and in an earlier test by 38 in VN."}, "notes": ["The spectrum is that of independent particles, without local fields or spin–orbit coupling. The free electrons' damping isn't calculated, but taken as 0.1 eV. The transitions between bands are smeared by 0.1 eV, and their lifetimes, which would smooth peaks and dips, are left out.", "A reflectance is a flat surface's at normal incidence, and the colour is that of its mirror reflection in daylight. They and ε are means over polarisations. The film is free-standing and has that mean ε, and the sunlight is AM1.5G. The sphere is far smaller than the wavelength, and a value for a range is a mean over photon energy.", "r²SCAN puts the filled d bands of Au too high, so any transitions from them begin too low, in a true metal by some tenths of an eV.", "The lowest plasmon is taken as the first energy at which ε₁ rises through zero with an ε₂ under 2, or under 5 if that zero is sharp. The strongest peak of energy loss can lie far higher. Over 8 eV ε₁ often grazes zero, so the plasmon can be many eV wide, and another zero could have counted. Its energy hasn't been tested against measurement."], "structure": {"cell": {"a": 10.429, "c": 4.427}, "sites": [["Sr", "1a", 0, 0, 0], ["Sr", "2d", "1/3", "2/3", 0.5], ["Mg", "3f", 0.5, 0, 0], ["Mg", "6k", 0.2956, 0, 0.5], ["Au", "6l", 0.1908, 0.3816, 0]], "relaxed_in": "r²SCAN", "starting_structure": "a calculated one from the Alexandria database"}, "values": {"unscreened_plasma_energy_of_free_electrons_eV": 4.84, "least_unscreened_plasma_energy_over_polarisations_eV": 3.97, "polarisation_of_plasmon_and_onset": "along c", "lowest_plasmon_eV": 9.3, "interband_onset_eV": null, "reflectance_percent": {"450 nm": 73, "550 nm": 80, "633 nm": 80, "650 nm": 80}, "permittivity_at_633_nm": {"ε1": -17, "ε2": 10}, "interband_ε2": {"0.5 eV": 95, "0.75 eV": 75, "1 eV": 49, "1.25 eV": 26, "1.5 eV": 17, "2 eV": 9.1, "3 eV": 3.4, "5 eV": 3.4}, "plasmonic_quality_−ε1/ε2_at_633_nm": 1.7, "colour_CIELAB": {"L*": 91, "a*": -1, "b*": 5, "C*": 5}, "sunlight_absorbed_by_an_opaque_piece_percent": 20, "daylight_through_a_10_nm_film_percent": 39, "width_of_hyperbolic_range_eV": 0.0, "absorption_of_a_small_sphere_in_water_um2_per_um3": {"400 to 700 nm": 24, "700 to 1350 nm": 2.6}, "mean_interband_ε2_from_800_to_2500_nm": 51}, "ground_state": {"method": "r²SCAN", "program": "dft", "energy_above_hull_meV_per_atom": 17, "magnetic_order": "none"}, "notes_on_the_results": {"notes": ["The free electrons' plasma energy is 4.84 eV (4.0 across c and 6.2 along c). The plasmon is given for light polarised along c, where the crystal conducts best. With the transitions between bands, the lowest plasmon lies at 9.30 eV, where that polarisation's ε₁ rises through zero and ε₂, with the free electrons' part, is 0.96.", "Up to 8 eV, the mean ε₂ of the transitions between bands has a local peak of 3.5 at 5.7 eV. For light polarised along c, the ε₂ of the transitions between bands is already over 1 at 0.3 eV, the lowest energy that is looked at, so no onset is given. A clear window, in which it stays under 1 just above the plasmon, is looked for only where the plasmon lies under 5 eV.", "At 633 nm, depending on the polarisation, it reflects 77% across c and 86% along c, a contrast of 9 points.", "Between 0.5 and 5 eV, a small sphere of it in water absorbs with its most prominent peak at 3.56 eV, where its cross-section for each volume is 155 μm² per μm³ and ε is −3.6 + 1.6i for the polarisation that absorbs most. The sphere's plasmon needs ε₁ near −3.5 and a small ε₂."]}, "run_times": {"this_property": ["r²SCAN single point with independent-particle optics (18 atoms, 250 k-points, 252 bands, k·p interpolation between the k-points): 4.4 min on 4 vCPUs (AMD EPYC)."]}}